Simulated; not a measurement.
{"formula": "Mg6Ge2Si", "space_group": "P-62m", "property": "band gap", "method": {"name": "HSE06, without phonons or spin–orbit coupling", "program": "dft", "known_error": "In our tests HSE06 closed several narrow gaps, of up to 0.3 eV, and an optical one of 0.75 eV. A zero can also be false where the real crystal has a lower symmetry."}, "caution": "The crystal's structure or ground state is in some doubt; see the notes after the results.", "structure": {"cell": {"a": 7.053, "c": 4.121}, "sites": [["Mg", "3f", 0.2548, 0, 0], ["Mg", "3g", 0.5951, 0, 0.5], ["Ge", "2c", "1/3", "2/3", 0], ["Si", "1b", 0, 0, 0.5]], "relaxed_in": "r²SCAN", "starting_structure": "a calculated one from the Open Quantum Materials Database"}, "values": {"band_gap_eV": 0.0}, "ground_state": {"method": "r²SCAN", "program": "dft", "energy_above_hull_meV_per_atom": 97, "band_gap_eV": 0.0, "magnetic_order": "none"}, "notes_on_the_results": {"notes": ["The remaining notes are on the crystal's structure and ground state.", "The crystal lies 97 meV per atom above another structure of this formula, one from the Materials Project in space group Immm."]}, "run_times": {"this_property": ["HSE06 single point with band energies (9 atoms, 112 k-points, bands at 3 k-points): 43 s on 16 vCPUs (Intel Xeon)."]}}